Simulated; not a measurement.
{"formula": "Ca2CoRh2", "space_group": "Immm", "property": "Bader charges", "method": {"name": "r²SCAN, with Bader's analysis of the density", "program": "our DFT code", "known_error": "In our tests on over 100 crystals, our DFT code's and VASP's mean charges of an element differed by 0.01 e in the median, and by about 0.3 e at most, in perchlorates, where our DFT code's match a calculation with all the electrons."}, "notes": ["A Bader charge is not an oxidation state: in a salt it's usually smaller, and in an alloy it also counts how the atoms share the space.", "Our own script averages the atoms' charges, and gives any maximum of the density on a bond between two like atoms of a non-metal or metalloid to those atoms.", "Electrons between the atoms, as in an electride, count as an atom's unless the density has a maximum there.", "The remaining notes are on the crystal's structure and ground state.", "r²SCAN puts the magnetic metals Cr, Fe and Co too low in energy beside many of their compounds, so one that has been made can seem unstable, most of all where that element is among its competing phases.", "r²SCAN can give a metal moments that are too large, or that the real one lacks, and can choose the wrong order."], "values": {"mean_charges_e": {"Ca": 1.32, "Co": -0.15, "Rh": -1.25}, "mean_basin_volumes_Å3": {"Ca": 13.9, "Co": 18.6, "Rh": 26.1}}, "structure": {"cell": {"a": 4.01, "b": 5.496, "c": 8.952}, "sites": [["Ca", "4i", 0, 0, 0.2967], ["Co", "2b", 0, 0.5, 0.5], ["Rh", "4g", 0, 0.261, 0]], "relaxed_in": "r²SCAN", "starting_structure": "a calculated one from the Alexandria database"}, "ground_state": {"method": "r²SCAN", "program": "our DFT code", "energy_above_hull_meV_per_atom": 42, "magnetic_order": "antiferromagnetic"}, "run_times": {"this_property": ["Our DFT code, r²SCAN single point with Bader charges (10 atoms, 512 k-points, spin-polarised): 44 s on 16 vCPUs (AMD EPYC)."]}}